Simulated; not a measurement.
{"formula": "CaCo2Ga9", "space_group": "P6/mmm", "property": "relaxed structure and formation energy", "method": {"name": "r²SCAN", "program": "dft", "known_error": "On alloys and other crystals with few anions or none in our tests, it missed measured formation enthalpies by 0.05 eV per atom and volumes by 1.5% on average. Its competing phases and elements may have used any of our builds. Put on one zero, their energies agreed within 0.13 meV per atom in nine of ten, but about one magnetic run in fifty ended in another state."}, "notes": ["A learned potential took the relaxation's first steps, and DFT finished it. No distortion of lower symmetry was looked for, except any that an order of spins or orbitals brings, so the crystal may be unstable against one.", "The hull is built from a list of measured and predicted phases of these elements, in the same method. Most of those were relaxed by a learned potential and then loosely by DFT, which in a few left the potential's cell as it was.", "In our tests the cohesive energies of 22 transition metals missed by 0.4 eV per atom on average, and a compound carries its elements' errors in proportion.", "The states at the Fermi level are averaged over about 0.1 eV.", "A label such as Ga1 counts that element's sites, in the structure's order.", "The formation energy is relative to fcc Ca, ferromagnetic fcc Co (lower in r²SCAN than its usual form) and α-Ga.", "Our list of phases has no other structure of this formula, so none was compared.", "r²SCAN puts the magnetic metals Cr, Fe and Co too low in energy beside many of their compounds, so one that has been made can seem unstable, most of all where that element is among its competing phases. In our tests, the formation energies of CoSb, Co₂P, Zr₂Co, HfCo₂, FeGe, FeSi and Cr₃Si lay about 0.1 to 0.2 eV per atom above measured ones, but those of Pt's alloys with Cr or Fe (CrPt₃, FePt, FePt₃ and Fe₃Pt) lay about as far below."], "structure": {"cell": {"a": 7.806, "c": 3.8}, "sites": [["Ca", "1a", 0, 0, 0], ["Co", "2c", "1/3", "2/3", 0], ["Ga", "3f", 0.5, 0, 0], ["Ga", "6m", 0.2071, 0.4142, 0.5]], "relaxed_in": "r²SCAN", "before_relaxation": {"source": "a calculated one from the Alexandria database", "space_group": "P6/mmm", "cell": {"a": 7.934, "c": 3.802}, "sites": [["Ca", "1a", 0, 0, 0], ["Co", "2c", "1/3", "2/3", 0], ["Ga", "3f", 0.5, 0, 0], ["Ga", "6m", 0.2052, 0.4104, 0.5]]}}, "values": {"formation_energy_eV_per_atom": -0.275, "energy_above_hull_meV_per_atom": 14, "cohesive_energy_eV_per_atom": 3.37, "band_gap_eV": 0.0, "states_at_fermi_level_per_eV_per_atom": 0.15, "unenhanced_sommerfeld_coefficient_mJ_per_K2_per_mol_of_atoms": 0.35, "density_g_per_cm3": 6.51, "volume_Å3_per_atom": 16.71, "magnetic_order": "none", "dimensions_of_bonding": 3, "is_polar": false, "nearest_neighbours_Å": {"Co–Ga": 2.25, "Ca–Ga": 3.38}, "neighbours": {"Ca": "12 Ga at 3.38 Å and 2 Ca at 3.80 Å", "Co": "9 Ga (3 at 2.25 and 6 at 2.55 Å) [tricapped trigonal prism]", "Ga1": "2 Co at 2.25 Å (180° apart) and 8 Ga at 2.78 Å", "Ga2": "2 Co at 2.55 Å, 8 Ga (4 at 2.78, 2 at 2.80 and 2 at 2.96 Å) and 2 Ca at 3.38 Å"}, "shortest_distances_of_other_pairs_Å": {"Co–Co": 3.8}, "lowest_mixture_of_other_formulas": [{"formula": "CaGa4", "space_group": "I4/mmm", "share_of_atoms": 0.417, "formation_energy_eV_per_atom": -0.422, "structure_is_from": "the Materials Project"}, {"formula": "CoGa3", "space_group": "P4_2/mnm", "share_of_atoms": 0.333, "formation_energy_eV_per_atom": -0.187, "structure_is_from": "the Materials Project"}, {"formula": "CoGa2", "space_group": "P4/mmm", "share_of_atoms": 0.25, "formation_energy_eV_per_atom": -0.204, "structure_is_by_analogy": true}], "energy_above_that_mixture_meV_per_atom": 14}, "notes_on_the_results": {"notes": ["The relaxed crystal is itself among the listed phases, one built by analogy with a form of CaCo₂Al₉.", "No lower state came from starting with parallel spins."]}, "run_times": {"relaxation_and_ground_state": ["The learned potential PET-OMat, first guess at the structure, which DFT may not use (12 atoms): 11 s on 4 vCPUs (AMD EPYC).", "r²SCAN single point, 5 runs (12 atoms): from 12 s (225 k-points, light settings) to 25 s (637 k-points) on 4 vCPUs (AMD EPYC), summing to 87 s.", "r²SCAN relaxation (12 atoms, 250 k-points, 6 steps): 12 s on 16 vCPUs (AMD EPYC).", "r²SCAN single point with band energies (12 atoms, 275 k-points, bands at 128 k-points): 15 s on 16 vCPUs (AMD EPYC).", "Together these used 14 vCPU-minutes."]}}